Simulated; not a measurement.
{"formula": "NiI2", "space_group": "R-3m", "property": "relaxed structure and ground state", "method": {"name": "revPBE", "program": "dft", "in_general": "The crystal is relaxed with density functional theory in a plane-wave PAW code, using revPBE, a GGA functional, with spin. DFT starts from a learned potential's guess (PET-MAD or PET-OMat) where that lies near the starting structure, and from the starting structure too where the guess goes far. A few collinear magnetic orders are tried wherever a moment survives, and the relaxation keeps the starting symmetry unless such an order lowers it. All this is at 0 K, for perfectly ordered crystals, without zero-point energy, spin–orbit coupling, a Hubbard U or long-range dispersion forces.", "caveats": ["Spin–orbit coupling, which is left out, may narrow this gap. In our tests on 207 iodides, pooled over methods from PBE and r²SCAN to hybrids and G₀W₀, it took 0.2 eV off the gap in the median, and up to 0.5."]}, "caution": "Some of these results are doubtful; see the notes after them.", "values": {"volume_Å3_per_atom": 43.8, "density_g_per_cm3": 3.95, "formation_energy_eV_per_atom": -0.121, "band_gap_eV": 0.54, "least_direct_gap_eV": 1.22, "magnetic_order": "ferromagnetic", "net_spin_moment_μB_per_formula_unit": 2.0, "largest_atomic_spin_moment_μB": 1.3}, "structure": {"cell": {"a": 4.017, "c": 28.207}, "sites": [["Ni", "3a", 0, 0, 0], ["I", "6c", 0, 0, 0.2794]], "relaxed_in": "revPBE", "starting_structure": "a calculated one from the Materials Project", "before_relaxation": {"space_group": "R-3m", "cell": {"a": 3.955, "c": 21.024}, "sites": [["Ni", "3a", 0, 0, 0], ["I", "6c", 0, 0, 0.2605]]}}, "notes_on_the_results": {"notes": ["Relaxed NiI₂: space group R-3m, 3 atoms in the primitive cell, 43.80 Å³ per atom, 3.95 g/cm³", "Neighbours: Ni has 6 I at 2.77 Å [NiI₆ octahedron]. I has 3 Ni at 2.77 Å.", "The strongest bonds, judged by their lengths, form layers, and the shortest contact between those is I–I at 6.77 Å.", "DFT ends in this structure from a learned potential's guess, which lay near the starting structure.", "Formation energy: −0.121 eV per atom, from ferromagnetic fcc Ni (space group Fm-3m) and solid I₂ (space group Cmce).", "Magnetism: undecided, since the lowest states are too close to rank with confidence. One has opposed spins and no net moment, and the results here are for another, which is ferromagnetic, with a net moment of 2.00 μB per formula unit (μ₀M = 0.177 T). The moments within atomic spheres, whose radii are about 0.4 of each atom's shortest bond and so grow with it, are Ni 1.30, I 0.23 μB.", "No state is clearly lower than this one, of those found from 12 collinear starts. On the structure relaxed from parallel spins, rougher runs with fewer k-points give the states these energies in meV per Ni, by the share of Ni–Ni pairs that are opposed: none at 4.02 Å and all at 9.66 Å, −0.1; none at 4.02 Å and half at 9.66 Å, 0.0; parallel, 0; 2/3 at 4.02 Å and half at 9.66 Å, +7.9. With each relaxed and with the full k-points, the best other state lies 0.1 meV per Ni lower. That is within these runs' error, and here parallel spins are shown. The list leaves out further states, from +7.9 up.", "By our own fit to the orders' energies, the couplings compete. So a non-collinear order, which this search leaves out, is likely to be lower.", "Band gap (revPBE): 0.54 eV, from the top of the valence bands at the zone-boundary point k = (0, 0, 1.5) in the majority spin to the bottom of the conduction bands at a point near k = (0.24, 0.24, 0) in the other. The least direct gap within one spin is 1.22 eV, at a point near k = (0.2, 0, 1.2). Spin–orbit coupling, which is left out, may narrow this gap. In our tests on 207 iodides, pooled over methods from PBE and r²SCAN to hybrids and G₀W₀, it took 0.2 eV off the gap in the median, and up to 0.5. Here k is in the reciprocal axes of the conventional cell."], "on_the_method": {"caveats": ["Its layers, chains or molecules are all but unbound in this functional, so its volume probably depends on where the relaxation stopped."]}}, "run_times": {"this_calculation": ["revPBE single point, 18 runs: from 1 s (3 atoms, 100 k-points, light settings) to 37 s (6 atoms, 128 k-points, spin-polarised, light settings) on 4 vCPUs, summing to 3.5 min.", "revPBE single point (12 atoms, 64 k-points, spin-polarised, light settings): 22 s on 16 vCPUs (AMD EPYC).", "revPBE relaxation, 3 runs (3 atoms, spin-polarised): from 30 s (196 k-points, 10 steps) to 75 s (242 k-points, 20 steps) on 4 vCPUs (AMD EPYC), summing to 2.5 min.", "revPBE relaxation (6 atoms, 196 k-points, spin-polarised, 4 steps): 24 s on 16 vCPUs (AMD EPYC).", "revPBE single point with band energies, 2 runs (3 atoms, 392 k-points, spin-polarised): 12 s (bands at 105 k-points) and 12 s (bands at 78 k-points) on 4 vCPUs (AMD EPYC).", "Together these used 38 vCPU-minutes."]}}